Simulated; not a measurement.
{"formula": "Sr2Fe2OS2F2", "space_group": "I4/mmm", "property": "refractive index and optical absorption", "method": {"name": "r²SCAN by independent particles, moved to HSE06's gap, without excitons, local fields, phonons or spin–orbit coupling", "program": "dft", "known_error": "We have no test on magnets, and in our tests on 54 other crystals with direct gaps over 1.2 eV, it missed the refractive index measured below the gap by 3% on average."}, "notes": ["The onsets share the error of HSE06's gap. In our tests on 44 magnetic insulators of 3d metals, HSE06 missed the measured gap, mostly an edge of absorption, by 0.7 eV on average, and was usually too wide.", "The remaining notes are on the crystal's structure and ground state.", "r²SCAN can choose the wrong magnetic order, or give one to a crystal that really has none."], "caution": "Some of these results are doubtful; see the notes after them.", "structure": {"cell": {"a": 4.013, "c": 18.081}, "sites": [["Sr", "4e", 0, 0, 0.1708], ["Fe", "4c", 0, 0.5, 0], ["O", "2a", 0, 0, 0], ["S", "4e", 0, 0, 0.4071], ["F", "4d", 0, 0.5, 0.25]], "relaxed_in": "r²SCAN", "starting_structure": "a measured one from the Crystallography Open Database"}, "values": {"refractive_index_at_long_wavelengths": 2.07, "electronic_permittivity": 4.3, "refractive_index_at_589_nm": 2.15, "refractive_index_at_589_nm_by_polarisation": {"across c": 2.22, "along c": 1.99}, "birefringence_at_long_wavelengths": 0.185, "birefringence_at_589_nm": 0.235, "abbe_number": 18, "onset_of_direct_absorption_at_1_per_μm_eV": 3.25, "onset_above_band_gap_eV": 0.23, "onset_of_direct_absorption_at_10_per_μm_eV": 3.31, "direct_absorption_at_589_nm_per_μm": 0, "efficiency_of_an_ideal_solar_cell_0.5_μm_thick_by_direct_absorption_percent": 2.1}, "ground_state": {"method": "r²SCAN", "program": "dft", "energy_above_hull_meV_per_atom": 23, "magnetic_order": "antiferromagnetic"}, "notes_on_the_results": {"notes": ["Every transition is moved up by 2.44 eV, which makes the least direct gap 3.05 eV, as in HSE06. The band gap in HSE06 is 3.03 eV, and without phonons nothing is absorbed between the two.", "The transition across r²SCAN's least direct gap is forbidden or nearly so: its Kane energy 2|p|²/m is under 0.01 eV. No transition at that point up to 3.0 eV higher has a mean Kane energy of 1 eV.", "Some polarisation reaches 1 per μm at 3.25 eV, and at 3.92 eV all of them do, a spread of 0.68 eV. By axis, it is first reached at 3.25 eV across c and 3.92 eV along c. In between, the strongest absorption falls back to 0.20 per μm, at 3.62 eV.", "Up to 10 eV, the mean ε₂, smoothed, has 6 peaks, of which the lowest in energy and the most prominent are 1.1 at 3.4 eV, 2.8 at 4.7 eV, 3.1 at 6.0 eV and 6.0 at 9.1 eV.", "Sunlight (AM1.5G) offers 1.7 mA/cm² above the band gap of 3.03 eV, of which a film 500 nm thick on a mirror, with no reflection at its front, absorbs 0.9. With only the radiative loss of a perfect absorber with that gap, a film's efficiency would be 2.1%. That is as uncertain as the absorption near the edge.", "The shift exceeds the gap that it corrects, so the strength of the absorption near the edge is uncertain. Where that absorption is strong, the index is uncertain too, even at long wavelengths. In a magnet one shift for all transitions is crude, and those within an ion's own shell, which colour many such crystals, are missing.", "The remaining notes are on the crystal's structure and ground state.", "Without a U, the gap in r²SCAN of a compound with moments on an open d shell can be several times too narrow."]}, "run_times": {"this_property": ["HSE06 single point with band energies (36 atoms, 12 k-points, bands at 4 k-points, spin-polarised): 56 s on 32 vCPUs (AMD EPYC).", "r²SCAN single point with independent-particle optics, 2 runs (36 atoms, 75 k-points, spin-polarised): 70 s (1 k-point for the optics, 128 empty bands) and 52 min (199 empty bands) on 16 vCPUs (AMD EPYC).", "Together these used 15 vCPU-hours."]}}